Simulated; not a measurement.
{"formula": "HgCdO2", "space_group": "R-3m", "property": "point defect", "of": {"defect": "In on Cd's site"}, "method": {"name": "HSE06 supercell at one k-point, with the atoms held where r²SCAN left them after a search in PBEsol, and corrected for its size", "program": "VASP 6.6.1, with our DFT code for the band gap and the permittivities, and pydefect 0.10.1 for the correction"}, "notes": ["Charges from +1 to −1 were calculated, in a supercell of 48 atoms whose images lie 9.6 Å apart. There, at one mean-value k-point, away from Γ, VASP relaxed ten defect structures with PBEsol, and then, with r²SCAN, the best at each charge that the defect held. A relaxation stops, often at its first step in the second functional, once it is predicted to gain under 4 meV more in the first or 8 meV in the second, and that gain is counted. One that runs out of steps may have up to 50 meV left. The size correction (after Kumagai and Oba) uses a static permittivity of 7.4 to 10.5 by axis.", "Only the nearest neighbours are listed, so longer bonds may be left out.", "A shallow level's depth isn't the hybrid's own, since the model takes its mass and permittivity from the study in r²SCAN.", "The remaining notes are on the crystal's structure and ground state.", "The gap of an oxide of Zn, Cd, In or tetravalent Sn in r²SCAN is often half the real one."], "caution": "Some of these results are doubtful; see the notes after them.", "structure": {"cell": {"a": 3.49, "c": 18.682}, "sites": [["Hg", "3a", 0, 0, 0], ["Cd", "3b", 0, 0, 0.5], ["O", "6c", 0, 0, 0.1057]], "relaxed_in": "r²SCAN", "starting_structure": "a calculated one from the Materials Project"}, "values": {"host_band_gap_eV": 1.92, "stable_charges": [1, 0], "transition_levels": [{"charges": "+1/0", "above_valence_band_eV": 1.85, "below_conduction_band_eV": 0.07, "kind": "shallow donor"}]}, "ground_state": {"method": "r²SCAN", "program": "our DFT code", "energy_above_hull_meV_per_atom": 0, "magnetic_order": "none"}, "notes_on_the_results": {"notes": ["VASP then ran HSE06 on two of the defect's structures and on the perfect cell, with the atoms held. Those are the states that were stable in r²SCAN or might become so, and the hybrid hasn't tested any other charge. The valence-band top is the perfect cell's highest level, moved by r²SCAN's step from its k-point to the true top, and the gap of 1.9 eV is HSE06's by our DFT code. These values leave out spin–orbit coupling, which widens the ground state's gap by 0.04 eV.", "As the Fermi level rises through the gap, the defect's charge goes from +1 to 0. (+1/0) is shallow: no deeper state of its electron was found, and a hydrogen-like model with a calculated band mass of 0.33 free-electron masses binds it by roughly 0.065 eV. No negative state was found to be stable in the gap.", "Counting from the valence-band top, the study from r²SCAN's energies, in the same gap, has (+1/0) shallow, about 0.065 eV from the conduction-band bottom by a hydrogen-like model.", "At a charge of +1, it has 6 O at 2.19 Å, where Cd had 6 O at 2.31 Å.", "In HSE06 some of the charge is in a band at a charge of 0, so that state is left out.", "At a charge of −1 the extra electrons spread widely from each of the search's usual starting structures that settled in PBEsol, whose conduction band lies too low. So four distorted starting structures were relaxed again at a k-point where that band lies 0.75 eV higher. None gave a settled structure with those electrons localised in the gap. A DX centre isn't ruled out.", "These further numbers aren't settled. A state at a charge of 0 isn't counted, since some of the charge is in a band. If it is counted, then by HSE06's own states, at +1 and 0, (+1/0) lies 0.17 eV inside the conduction band. The energy of so spread an electron depends on the cell. At its one k-point, the perfect crystal's lowest empty level lies 0.59 eV above the conduction-band bottom, and the electron gains up to 0.17 eV by exchange with itself."], "on_the_method": {"known_error": "Twenty donors' levels were 0.13 eV from measured ones on average, but the eight deeper than 0.1 eV were 0.3 off and the worst 1.2."}}, "run_times": {"this_property": ["Our DFT code, HSE06 single point (4 atoms, 256 k-points): 15 s on 16 vCPUs (AMD EPYC).", "Our DFT code, r²SCAN single point with band energies (4 atoms, 432 k-points, bands at 4 k-points): 5 s on 4 vCPUs (AMD EPYC).", "Our DFT code, r²SCAN DFPT Γ-point phonons, permittivity and Born charges with their ground state (4 atoms, 432 k-points, 1,372-point k-mesh for the density and further k-points of its own for the field's response): 41 s on 16 vCPUs (AMD EPYC).", "pydefect, finite-size charge corrections, 10 runs: 2 s each on 4 vCPUs (AMD EPYC), summing to 20 s.", "Its runs, timed or not, include those on the perfect crystal, and the semilocal search for the defect's structures."]}}